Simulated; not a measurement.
{"formula": "V2NiRu", "space_group": "P4/mmm", "property": "plasma frequency and Fermi velocity", "method": {"name": "r²SCAN", "program": "The DFT code and BoltzTraP2 26.3.1", "known_error": "In our tests on 28 metals, its plasma frequencies missed the measured ones by 13% in the median and were mostly too high, most of all in the magnets Fe and FeSn, at 1.7 and 2.6 times the measured."}, "notes": ["BoltzTraP2 interpolated the bands from 4394 irreducible k-points. The sums over the Fermi surface are at 300 K, without spin–orbit coupling. The plasma frequency is Drude's, unscreened. All electrons are taken to have one mean free path λ, which isn't calculated. Correlations that make electrons heavier are left out.", "These are the figures of the magnetic order that is given, and can change much with that order."], "caution": "The crystal's structure or ground state is in some doubt; see the notes after the results.", "values": {"plasma_frequency_eV": 4.36, "rms_fermi_velocity_1e5_m_per_s": 3.15, "resistivity_times_mean_free_path_1e-16_ohm_m2": 9.08, "lowest_plasma_frequency_eV": 3.85, "highest_plasma_frequency_eV": 5.25, "resistivity_times_mean_free_path_along_best_axis_1e-16_ohm_m2": 6.66, "resistivity_times_mean_free_path_along_worst_axis_1e-16_ohm_m2": 11.1}, "structure": {"cell": {"a": 3.786, "c": 3.512}, "sites": [["V", "2e", 0, 0.5, 0.5], ["Ni", "1a", 0, 0, 0], ["Ru", "1c", 0.5, 0.5, 0]], "relaxed_in": "r²SCAN", "starting_structure": "a calculated one from the Alexandria database"}, "ground_state": {"method": "r²SCAN", "program": "dft", "energy_above_hull_meV_per_atom": 107, "magnetic_order": "antiferromagnetic"}, "notes_on_the_results": {"notes": ["The plasma frequency is 3.85 eV in the ab plane and 5.25 along c, with a root mean square of 4.36. On their own k-mesh, these sums have 0.93 states per eV and atom at the Fermi level.", "The resistivity times λ is 11.1 × 10⁻¹⁶ Ω m² in the ab plane and 6.66 along c, with a harmonic mean of 9.08.", "The remaining notes are on the crystal's structure and ground state.", "DFT often gives a metal weak moments that the real one lacks, so this one's may not be real."]}, "run_times": {"this_property": ["r²SCAN single point with band energies, 28 runs (16 atoms, 1,078 k-points, spin-polarised): from 34 s (bands at 112 k-points) to 2.0 min (bands at 338 k-points) on 16 vCPUs, summing to 31 min.", "BoltzTraP2, band interpolation and Boltzmann transport, 5 runs (16 atoms): from 8 s (32 bands, 48 irreducible k-points) to 32 s (36 bands, 1,665 irreducible k-points) on 4 vCPUs (AMD EPYC), summing to 76 s.", "BoltzTraP2, band interpolation and Boltzmann transport (16 atoms, 34 bands, 4,394 irreducible k-points): 2.2 min on 32 vCPUs (AMD EPYC).", "Together these used 9.6 vCPU-hours."]}}